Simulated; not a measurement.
{"formula": "YbCu4Ag", "space_group": "F-43m", "property": "phonon spectrum", "method": {"name": "harmonic phonons by finite displacements in r²SCAN", "program": "The DFT code for the forces and phonopy 4.13 for the interpolation, with our own scripts for the force constants and sums", "known_error": "In our tests on crystals that r²SCAN makes metals without moments, the entropy at 298 K was typically 2% from the measured one and at worst 13% too low (13 crystals), the highest optical frequency at Γ, without any longitudinal shift, typically 4% and at worst 14% (14), and the zone's boundary wasn't tested."}, "notes": ["The force constants are from frozen waves at 6 distinct wavevectors, on a superlattice that is at least 14 Å across.", "The electrons are smeared by 0.15 eV, which weakens any anomaly that comes from the Fermi surface.", "The sums over the modes are given whether or not the crystal survives to each temperature, and leave out anharmonicity, thermal expansion and the electrons' part.", "The k-points can move a metal's low modes far: in our tests a denser mesh raised one by half in one metal, and made a large imaginary one real in another.", "An instability that the Fermi surface causes between the calculated wavevectors could be missed, as could a weak one to a uniform strain.", "The Debye temperature is that of a Debye spectrum with the same mean frequency, and can lie far from the usual one, which rests on the sound waves.", "The dispersion's lines are in the reciprocal axes of the conventional cell, and run from Γ up to the wave that doubles the primitive cell. A point with * is interpolated, which is least sure for the lowest branches, and can make a real mode imaginary.", "The values leave out spin–orbit coupling.", "The remaining notes are on the crystal's structure and ground state.", "r²SCAN binds trivalent Yb too weakly, by about 0.6 eV for each Yb atom beyond its usual error, and divalent YbCl₂ by 0.4, in our tests against measurement. It also puts Yb's filled 4f levels too high, which narrows the gap of a compound of divalent Yb or closes it."], "caution": "The crystal's structure or ground state is in some doubt; see the notes after the results.", "values": {"has_imaginary_modes": false, "highest_frequency_cm-1": 278, "optical_frequencies_at_gamma_cm-1": [102, 102, 102, 122, 122, 122, 122, 122, 122, 162, 162, 202, 202, 202, 278], "frequencies_at_zone_boundary_cm-1": {"L": [65, 65, 88, 89, 89, 111, 111, 114, 121, 147, 147, 156, 159, 159, 194, 194, 199, 258], "X": [73, 73, 95, 99, 101, 101, 104, 104, 131, 149, 161, 163, 163, 163, 174, 174, 230, 237]}, "dispersion_cm-1": {"(ζ, 0, 0)": {"ζ = 0": [0, 0, 0, 102, 102, 102, 122, 122, 122, 122, 122, 122, 162, 162, 202, 202, 202, 278], "ζ = 1/4*": [26, 26, 46, 102, 102, 104, 120, 120, 120, 123, 126, 126, 161, 167, 201, 201, 204, 275], "ζ = 1/2": [49, 49, 81, 101, 101, 103, 115, 115, 124, 124, 136, 136, 158, 174, 195, 195, 209, 265], "ζ = 3/4*": [66, 66, 94, 99, 99, 100, 109, 109, 128, 142, 151, 151, 153, 173, 184, 184, 218, 251], "ζ = 1": [73, 73, 95, 99, 101, 101, 104, 104, 131, 149, 161, 163, 163, 163, 174, 174, 230, 237]}, "(ζ, ζ, 0)": {"ζ = 0": [0, 0, 0, 102, 102, 102, 122, 122, 122, 122, 122, 122, 162, 162, 202, 202, 202, 278], "ζ = 1/4*": [33, 36, 64, 101, 102, 104, 118, 118, 122, 123, 126, 132, 163, 168, 199, 199, 204, 272], "ζ = 1/2": [60, 65, 88, 96, 101, 109, 112, 125, 125, 130, 136, 150, 159, 173, 190, 192, 208, 256], "ζ = 3/4*": [73, 75, 87, 96, 101, 104, 110, 124, 132, 140, 149, 152, 166, 169, 179, 183, 223, 241], "ζ = 1": [73, 73, 95, 99, 101, 101, 104, 104, 131, 149, 161, 163, 163, 163, 174, 174, 230, 237]}, "(ζ, ζ, ζ)": {"ζ = 0": [0, 0, 0, 102, 102, 102, 122, 122, 122, 122, 122, 122, 162, 162, 202, 202, 202, 278], "ζ = 1/8*": [21, 21, 41, 102, 102, 103, 120, 120, 122, 124, 124, 125, 164, 164, 201, 201, 203, 276], "ζ = 1/4*": [40, 40, 75, 100, 100, 103, 116, 116, 121, 130, 130, 134, 166, 166, 198, 198, 203, 269], "ζ = 3/8*": [57, 57, 88, 94, 94, 109, 112, 112, 121, 140, 140, 147, 163, 163, 195, 195, 201, 262], "ζ = 1/2": [65, 65, 88, 89, 89, 111, 111, 114, 121, 147, 147, 156, 159, 159, 194, 194, 199, 258]}}, "density_of_states": {"bin_width_cm-1": 20, "percent_of_modes": [0, 1, 3, 8, 13, 18, 15, 11, 10, 10, 5, 1, 4, 2]}, "mean_frequency_cm-1": 137, "mean_frequency_by_element_cm-1": {"Yb": 100, "Cu": 157, "Ag": 95}, "debye_temperature_of_the_mean_frequency_K": 263, "widest_gap_cm-1": 0, "zero_point_energy_meV_per_atom": 25.5, "vibrational_free_energy_meV_per_atom": {"50 K": 25, "100 K": 20, "200 K": -2, "298 K": -36, "600 K": -183, "1000 K": -438}, "vibrational_entropy_J_per_K_mol_atoms": {"50 K": 4.2, "100 K": 13.8, "200 K": 28.2, "298 K": 37.6, "600 K": 54.7, "1000 K": 67.3}, "isochoric_heat_capacity_J_per_K_mol_atoms": {"50 K": 9.1, "100 K": 18.0, "200 K": 22.8, "298 K": 23.9, "600 K": 24.7, "1000 K": 24.9}, "isochoric_specific_heat_at_298_K_J_per_g_K": 0.269, "mean_on_site_force_constant_N_per_m": {"Yb": 114, "Cu": 101, "Ag": 60}, "rms_displacement_along_one_axis_at_298_K_Å": {"Yb": 0.082, "Cu": 0.086, "Ag": 0.098}, "rms_displacement_along_one_axis_at_0_K_Å": {"Yb": 0.034, "Cu": 0.044, "Ag": 0.042}}, "measured": ["Measured: Debye temperature 245 K (polycrystal, calorimetric, relaxation calorimetry).", "Measured: Debye temperature 279 K (calorimetric, relaxation calorimetry)."], "structure": {"cell": {"a": 7.068}, "sites": [["Yb", "4a", 0, 0, 0], ["Cu", "16e", 0.6241, 0.6241, 0.6241], ["Ag", "4c", 0.25, 0.25, 0.25]], "relaxed_in": "r²SCAN", "starting_structure": "a calculated one from the Materials Project"}, "ground_state": {"method": "r²SCAN", "program": "dft", "energy_above_hull_meV_per_atom": 0, "magnetic_order": "none"}, "notes_on_the_results": {"notes": ["The zone's boundary is listed only where a wave doubles the cell. The softest mode there has 55% of its kinetic energy on Yb, 27% on Ag and 18% on Cu, and moves the atoms mostly across the wavevector. Yb moves furthest.", "The spectrum has no gap wider than 6 cm⁻¹.", "The remaining notes are on the crystal's structure and ground state.", "Spin–orbit coupling takes the ground state's density of states at the Fermi level from 0.71 to 1.09 per eV per atom. So large a change may come from a sharp peak, and is then unreliable."]}, "run_times": {"this_property": ["r²SCAN single point (6 atoms, 1,024 k-points): 32 s on 4 vCPUs (Intel Xeon).", "r²SCAN single point, 24 runs: from 20 s (6 atoms, 1,024 k-points) to 4.5 min (24 atoms, 256 k-points) on 16 vCPUs (Intel Xeon), summing to 52 min.", "phonopy, phonon spectrum and thermal properties from given force constants (6 atoms): 1 s on 4 vCPUs (AMD EPYC).", "phonopy, phonon density of states from given force constants (6 atoms): 1 s on 4 vCPUs (AMD EPYC).", "phonopy, phonon dispersion from given force constants (6 atoms): 1 s on 4 vCPUs (AMD EPYC).", "Together these used 14 vCPU-hours."]}}